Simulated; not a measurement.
{"formula": "Hf2FeP2", "space_group": "P6_3/mmc", "property": "altermagnetism and spin splitting", "method": {"name": "r²SCAN", "program": "dft", "known_error": "Its classing of a given order agreed with a second analysis for all 137 antiferromagnets in our tests, so it is as sure as the calculated order and structure."}, "notes": ["The values leave out spin–orbit coupling.", "The remaining notes are on the crystal's structure and ground state.", "r²SCAN puts the magnetic metals Cr, Fe and Co too low in energy beside many of their compounds, so one that has been made can seem unstable, most of all where that element is among its competing phases.", "r²SCAN can give a metal moments that are too large, or that the real one lacks, and can choose the wrong order."], "caution": "The crystal's structure or ground state is in some doubt; see the notes after the results.", "values": {"is_altermagnet": false, "largest_spin_moment_within_a_sphere_μB": 1.27}, "structure": {"cell": {"a": 3.881, "c": 11.941}, "sites": [["Hf", "4f", "1/3", "2/3", 0.6149], ["Fe", "2b", 0, 0, 0.25], ["P", "2a", 0, 0, 0], ["P", "2c", "1/3", "2/3", 0.25]], "relaxed_in": "r²SCAN", "starting_structure": "a calculated one from the Alexandria database"}, "ground_state": {"method": "r²SCAN", "program": "dft", "energy_above_hull_meV_per_atom": 137, "magnetic_order": "antiferromagnetic"}, "notes_on_the_results": {"notes": ["In the calculated order, spins are opposed in 2/3 of the Fe–Fe pairs at 3.88 Å. The real crystal's pattern can be another.", "It isn't an altermagnet, since a translation takes one spin's atoms to the other's, which makes the two spins' bands the same at every k-point. None of the orders that were searched is one.", "The remaining notes are on the crystal's structure and ground state.", "In its magnetic order, a distortion strains the crystal by up to 0.2%, which is averaged out in the structure that is given."]}}